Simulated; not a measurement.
{"formula": "Ca4Rh2Zn3", "space_group": "C2/m", "property": "orbital make-up of the electronic states", "method": {"name": "r²SCAN, with Löwdin's projections of the states", "program": "our DFT code", "known_error": "In our tests on 61 crystals, our DFT code and VASP agreed within 0.05 eV on a centre and 1 point on a share nine times in ten, but another choice of orbitals often changes a share by 10 to 60% of itself, and typically moves a centre by 0.1 eV, or by 0.3 for an early metal's d and 0.7 for a metal's p."}, "notes": ["Our DFT code projects the states on free atoms' orbitals, made orthogonal by Löwdin's method, and our own script averages over energy, so counts and shares are approximate.", "A shell's centre is the mean energy of the middle 80% of its filled states, over all its element's atoms, and its marks are the means around their 10% and 90% points. Its count includes its share of the bonds, so a formally empty shell has one too.", "In our tests against measurement (in arXiv:1505.05245 and arXiv:2007.11150), r²SCAN put the d states of Zn and Cd 1.6 to 3.2 eV too high.", "Energies are from the Fermi level, and states are counted down to −12 eV, or −17 for Zn 3d. A shell may have gaps between its marks, so its centre is a mean and needn't be a level. Weight in a distant band can pull a mark far out, and the centre too.", "Densities of states are of both spins, and are converged to about 5%, except beside narrow peaks and in dips. Those at the Fermi level are averaged over about 0.1 eV, so beside a steep edge they take in its tail.", "The empty d shell of Ca is projected on for the shares, and not for the counts.", "The d shell of Ca is wide enough to take in part of the neighbours' states, so its weight at the Fermi level can be too high."], "caution": "Some of these results are doubtful; see the notes after them.", "structure": {"cell": {"a": 15.646, "b": 4.036, "c": 7.043, "beta": 109.71}, "sites": [["Ca", "4i", 0.2288, 0, 0.1834], ["Ca", "4i", 0.4266, 0, 0.6339], ["Rh", "4i", 0.4071, 0, 0.0525], ["Zn", "2a", 0, 0, 0], ["Zn", "4i", 0.0977, 0, 0.7371]], "relaxed_in": "r²SCAN", "starting_structure": "a calculated one from the Alexandria database"}, "values": {"filled_shells": {"Rh 4d": {"electrons_per_atom": 9.0, "centre_eV": -2.07, "lower_mark_eV": -3.4, "upper_mark_eV": -1.1}, "Zn 3d": {"electrons_per_atom": 10.0, "centre_eV": -7.17, "lower_mark_eV": -7.4, "upper_mark_eV": -7.0}}, "states_at_the_fermi_level_per_eV_per_atom": 0.5, "mean_states_per_eV_per_atom_in_ranges_from_the_fermi_level": {"−1.5 to 0 eV": 0.64, "−0.3 to 0 eV": 0.53, "0 to 0.3 eV": 0.5, "0 to 1.5 eV": 0.55}, "shares_at_the_fermi_level_percent": {"Ca 3d": 38, "Rh 4d": 15, "Zn 3d": 1, "the rest": 47}, "states_at_the_fermi_level_per_eV_per_atom_of_its_element": {"Ca 3d": 0.42, "Rh 4d": 0.33, "Zn 3d": 0.01}}, "ground_state": {"method": "r²SCAN", "program": "our DFT code", "energy_above_hull_meV_per_atom": 16, "magnetic_order": "none"}, "notes_on_the_results": {"notes": ["Within 1.5 eV of the Fermi level the density of states, per eV and atom and averaged over about 0.1 eV, is highest (1.28) at −1.40 eV. It stays above half of that from −1.58 to −1.18 eV, which reaches beyond those 1.5 eV. Within 1.5 eV of the Fermi level it is lowest (0.41) at +1.05 eV.", "The rest of the states lies in shells that aren't named, such as most elements' outer s, or in no orbital, as between the atoms. At the Fermi level it is so large that the named shells are a poor description. Most metals' empty p shells aren't projected on, so their neighbours' counts and shares take in part of that weight."]}, "run_times": {"this_property": ["Our DFT code, r²SCAN single point with density of states, 2 runs (9 atoms, 486 k-points, 2,890-point k-mesh for the density of states): 59 to 69 s each on 16 vCPUs (AMD EPYC).", "Of these, the runs added for the analysis of the shells (methods run: r²SCAN) used 18 vCPU-minutes.", "Of these, the runs added for the analysis of the Fermi level (methods run: r²SCAN) used 16 vCPU-minutes.", "A calculation may also rest on runs that weren't added for it."]}}